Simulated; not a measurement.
{"formula": "Ti4Ni3Pt2", "space_group": "C2/m", "property": "orbital make-up of the electronic states", "method": {"name": "r²SCAN, with Löwdin's projections of the states", "program": "our DFT code", "known_error": "In our tests on 61 crystals, our DFT code and VASP agreed within 0.05 eV on a centre and 1 point on a share nine times in ten, but another choice of orbitals often changes a share by 10 to 60% of itself, and typically moves a centre by 0.1 eV, or by 0.3 for an early metal's d and 0.7 for a metal's p."}, "notes": ["Our DFT code projects the states on free atoms' orbitals, made orthogonal by Löwdin's method, and our own script averages over energy, so counts and shares are approximate.", "A shell's centre is the mean energy of the middle 80% of its filled states, over all its element's atoms, and its marks are the means around their 10% and 90% points. Its count includes its share of the bonds, so a formally empty shell has one too.", "Energies are from the Fermi level, and states are counted down to −12 eV, or −17 for Ti 3d. A shell may have gaps between its marks, so its centre is a mean and needn't be a level. Weight in a distant band can pull a mark far out, and the centre too.", "Densities of states are of both spins, and are converged to about 5%, except beside narrow peaks and in dips. Those at the Fermi level are averaged over about 0.1 eV, so beside a steep edge they take in its tail.", "The rest of the states lies in shells that aren't named, such as most elements' outer s, or in no orbital, as between the atoms. Most metals' empty p shells aren't projected on, so their neighbours' counts and shares take in part of that weight.", "These states are calculated without spin–orbit coupling, which would split Pt 5d.", "The remaining notes are on the crystal's structure and ground state.", "r²SCAN can give a metal moments that are too large, or that the real one lacks, and can choose the wrong order."], "values": {"filled_shells": {"Ti 3d": {"electrons_per_atom": 2.9, "centre_eV": -2.21, "lower_mark_eV": -5.1, "upper_mark_eV": -0.3}, "Ni 3d": {"electrons_per_atom": 8.8, "centre_eV": -2.08, "lower_mark_eV": -3.6, "upper_mark_eV": -1.1}, "Pt 5d": {"electrons_per_atom": 8.9, "centre_eV": -4.43, "lower_mark_eV": -5.4, "upper_mark_eV": -2.1}}, "states_at_the_fermi_level_per_eV_per_atom": 0.91, "mean_states_per_eV_per_atom_in_ranges_from_the_fermi_level": {"−1.5 to 0 eV": 0.99, "−0.3 to 0 eV": 0.76, "0 to 0.3 eV": 0.91, "0 to 1.5 eV": 1.0}, "shares_at_the_fermi_level_percent": {"Ti 3d": 59, "Ni 3d": 22, "Pt 5d": 7, "the rest": 12}, "states_at_the_fermi_level_per_eV_per_atom_of_its_element": {"Ti 3d": 1.19, "Ni 3d": 0.61, "Pt 5d": 0.29}}, "structure": {"cell": {"a": 8.407, "b": 3.805, "c": 8.186, "beta": 107.6}, "sites": [["Ti", "4i", 0.0266, 0, 0.3442], ["Ti", "4i", 0.3382, 0, 0.1087], ["Ni", "2a", 0, 0, 0], ["Ni", "4i", 0.342, 0, 0.4469], ["Pt", "4i", 0.3221, 0, 0.7744]], "relaxed_in": "r²SCAN", "starting_structure": "a calculated one from the Alexandria database"}, "ground_state": {"method": "r²SCAN", "program": "our DFT code", "energy_above_hull_meV_per_atom": 95, "magnetic_order": "antiferromagnetic"}, "notes_on_the_results": {"notes": ["Within 1.5 eV of the Fermi level the density of states, per eV and atom and averaged over about 0.1 eV, is highest (1.61) at −1.35 eV. It stays above half of that from −2.93 to −0.48 eV, which reaches beyond those 1.5 eV. Within 1.5 eV of the Fermi level it is lowest (0.68) at −0.25 eV."]}, "run_times": {"this_property": ["Our DFT code, r²SCAN single point with density of states (18 atoms, 500 k-points, 2,592-point k-mesh for the density of states, spin-polarised): 6.7 min on 16 vCPUs (AMD EPYC)."]}}